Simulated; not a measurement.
{"formula": "CaZn3Al2", "space_group": "P6/mmm", "property": "optical response and colour of a metal", "method": {"name": "r²SCAN", "program": "dft", "known_error": "In our tests on 21 metals, its reflectance near 633 nm missed the measured one by 4 percentage points in the median, but by 19 to 28 in copper, TiN and AuAl₂, and in an earlier test by 38 in VN."}, "notes": ["The spectrum is that of independent particles, without local fields or spin–orbit coupling. The free electrons' damping isn't calculated, but taken as 0.1 eV. The transitions between bands are smeared by 0.1 eV, and their lifetimes, which would smooth peaks and dips, are left out.", "A reflectance is a flat surface's at normal incidence, and the colour is that of its mirror reflection in daylight. They and ε are means over polarisations. The film is free-standing and has that mean ε, and the sunlight is AM1.5G. The sphere is far smaller than the wavelength, and a value for a range is a mean over photon energy.", "The lowest plasmon is taken as the first energy at which ε₁ rises through zero with an ε₂ under 2, or under 5 if that zero is sharp. The strongest peak of energy loss can lie far higher. Over 8 eV ε₁ often grazes zero, so the plasmon can be many eV wide, and another zero could have counted. Its energy hasn't been tested against measurement."], "structure": {"cell": {"a": 5.463, "c": 4.138}, "sites": [["Ca", "1a", 0, 0, 0], ["Zn", "3g", 0.5, 0, 0.5], ["Al", "2c", "1/3", "2/3", 0]], "relaxed_in": "r²SCAN", "starting_structure": "a calculated one from the Alexandria database"}, "values": {"unscreened_plasma_energy_of_free_electrons_eV": 5.49, "least_unscreened_plasma_energy_over_polarisations_eV": 5.28, "polarisation_of_plasmon_and_onset": "along c", "lowest_plasmon_eV": 12.43, "interband_onset_eV": null, "reflectance_percent": {"450 nm": 69, "550 nm": 70, "633 nm": 66, "650 nm": 66}, "permittivity_at_633_nm": {"ε1": -8.4, "ε2": 34}, "interband_ε2": {"0.5 eV": 32, "0.75 eV": 44, "1 eV": 52, "1.25 eV": 47, "1.5 eV": 39, "2 eV": 34, "3 eV": 15, "5 eV": 4.7}, "plasmonic_quality_−ε1/ε2_at_633_nm": 0.25, "colour_CIELAB": {"L*": 86, "a*": -1, "b*": 0, "C*": 1}, "sunlight_absorbed_by_an_opaque_piece_percent": 31, "daylight_through_a_10_nm_film_percent": 13, "width_of_hyperbolic_range_eV": 0.0, "absorption_of_a_small_sphere_in_water_um2_per_um3": {"400 to 700 nm": 10, "700 to 1350 nm": 3.3}, "mean_interband_ε2_from_800_to_2500_nm": 44}, "ground_state": {"method": "r²SCAN", "program": "dft", "energy_above_hull_meV_per_atom": 92, "magnetic_order": "none"}, "notes_on_the_results": {"notes": ["The free electrons' plasma energy is 5.49 eV (5.3 across c and 5.9 along c). The plasmon is given for light polarised along c, where the crystal conducts best. That polarisation's ε₁ first rises through zero at 0.85 eV, but with an ε₂ of 53 that is too damped to count as a plasmon. The lowest zero that is sharp, or has little loss, is the plasmon at 12.43 eV.", "Up to 8 eV, the mean ε₂ of the transitions between bands has a local peak of 52 at 1.0 eV. For light polarised along c, the ε₂ of the transitions between bands is already over 1 at 0.3 eV, the lowest energy that is looked at, so no onset is given. A clear window, in which it stays under 1 just above the plasmon, is looked for only where the plasmon lies under 5 eV.", "At 633 nm, depending on the polarisation, it reflects 63% across c and 71% along c, a contrast of 8 points.", "The absorption of a small sphere of it in water has no strong, clear peak between 0.5 and 5 eV, but rises to 79 μm² per μm³ by 5 eV. The sphere's plasmon needs ε₁ near −3.5 and a small ε₂.", "From 0.85 eV to 1.20 eV, ε₁ is negative for one polarisation and positive for another. But to count as hyperbolic it has to be larger in size than ε₂ in both, and no such range is 0.05 eV wide. Within that stretch it comes nearest at 1.00 eV, where ε is −6.6 + 55i across c and 4.0 + 56i along c."]}, "run_times": {"this_property": ["r²SCAN single point with independent-particle optics (6 atoms, 704 k-points, 66 bands, k·p interpolation between the k-points): 42 s on 4 vCPUs (Intel Xeon)."]}}